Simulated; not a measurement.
{"formula": "InTe", "space_group": "I4/mcm", "property": "phonon spectrum", "method": {"name": "harmonic phonons by finite displacements in r²SCAN+rVV10", "program": "Our DFT code for the forces and phonopy 4.13 for the interpolation, with our own scripts for the force constants and sums", "known_error": "In our tests of r²SCAN, 11 of 136 crystals with a measured structure had an imaginary mode, and in 7 crystals whose lowest mode was at 20i to 73i cm⁻¹, VASP's lay within 9 cm⁻¹ of it."}, "notes": ["The force constants are from frozen waves at 4 distinct wavevectors, on a superlattice that is at least 13 Å across.", "The electrons are smeared by 0.15 eV, which weakens any anomaly that comes from the Fermi surface.", "The zone's boundary is listed only where a wave doubles the cell.", "In a metal an imaginary mode can depend on the functional: in our test on a compound without moments, one of about 70i cm⁻¹ in r²SCAN was a real 75 in PBEsol.", "The k-points can move a metal's low modes far: in our tests a denser mesh raised one by half in one metal, and made a large imaginary one real in another.", "The dispersion's lines are in the reciprocal axes of the conventional cell, and run from Γ up to the wave that doubles the primitive cell. A point with * is interpolated, which is least sure for the lowest branches, and can make a real mode imaginary.", "A negative frequency is an imaginary one.", "Wavevectors q are in the reciprocal axes of the conventional cell.", "The values leave out spin–orbit coupling.", "The remaining notes are on the crystal's structure and ground state.", "A real form can lie above another if it is made at high pressure or temperature. DFT can also misrank two forms, as r²SCAN puts rutile above anatase, and hcp Co above bcc."], "caution": "Some of these results are doubtful; see the notes after them.", "values": {"has_imaginary_modes": true, "most_imaginary_frequency_cm-1": -31, "most_imaginary_at": "Γ", "highest_frequency_cm-1": 189, "optical_frequencies_at_gamma_cm-1": [-31, -28, 16, 16, 40, 40, 49, 49, 68, 68, 71, 74, 89, 106, 128, 139, 139, 141, 161, 161, 189], "frequencies_at_zone_boundary_cm-1": {"q = (1/2, 1/2, 0)": [-24, 18, 25, 26, 28, 36, 45, 47, 48, 55, 59, 61, 65, 73, 83, 90, 105, 129, 136, 142, 144, 159, 173, 188], "q = (0, 0, 1)": [-23, -6, -6, 36, 36, 49, 50, 50, 55, 57, 57, 60, 72, 72, 74, 92, 112, 130, 137, 137, 147, 171, 171, 185], "q = (1/2, 0, 1/2)": [23, 23, 30, 30, 42, 42, 48, 48, 52, 52, 61, 61, 66, 66, 71, 71, 119, 119, 139, 139, 165, 165, 172, 172]}, "dispersion_cm-1": {"(ζ, 0, 0)": {"ζ = 0": [-31, -28, 0, 0, 0, 16, 16, 40, 40, 49, 49, 68, 68, 71, 74, 89, 106, 128, 139, 139, 141, 161, 161, 189], "ζ = 1/4*": [-26, -21, 13, 13, 18, 19, 24, 42, 46, 48, 51, 66, 67, 72, 75, 90, 107, 128, 138, 139, 143, 162, 162, 188], "ζ = 1/2*": [-25, 17, 21, 24, 30, 34, 41, 46, 47, 51, 56, 62, 68, 74, 76, 91, 109, 129, 137, 139, 145, 166, 166, 187], "ζ = 3/4*": [-24, 10, 15, 32, 39, 46, 48, 48, 50, 54, 58, 60, 70, 74, 74, 92, 112, 129, 137, 138, 147, 170, 170, 186], "ζ = 1": [-23, -6, -6, 36, 36, 49, 50, 50, 55, 57, 57, 60, 72, 72, 74, 92, 112, 130, 137, 137, 147, 171, 171, 185]}, "(ζ, ζ, 0)": {"ζ = 0": [-31, -28, 0, 0, 0, 16, 16, 40, 40, 49, 49, 68, 68, 71, 74, 89, 106, 128, 139, 139, 141, 161, 161, 189], "ζ = 1/8*": [-27, -26, 9, 10, 16, 18, 18, 39, 45, 49, 50, 66, 68, 71, 75, 90, 107, 128, 138, 139, 142, 160, 163, 189], "ζ = 1/4*": [-25, -5, 17, 18, 22, 22, 34, 37, 48, 52, 56, 64, 68, 69, 79, 90, 107, 129, 137, 140, 143, 160, 167, 188], "ζ = 3/8*": [-25, 18, 21, 25, 27, 33, 40, 44, 47, 54, 62, 63, 63, 72, 81, 90, 106, 129, 136, 141, 144, 160, 172, 188], "ζ = 1/2": [-24, 18, 25, 26, 28, 36, 45, 47, 48, 55, 59, 61, 65, 73, 83, 90, 105, 129, 136, 142, 144, 159, 173, 188]}, "(0, 0, ζ)": {"ζ = 0": [-31, -28, 0, 0, 0, 16, 16, 40, 40, 49, 49, 68, 68, 71, 74, 89, 106, 128, 139, 139, 141, 161, 161, 189], "ζ = 1/4*": [7, 8, 8, 17, 26, 26, 38, 41, 41, 52, 52, 66, 66, 69, 70, 76, 114, 120, 139, 139, 155, 162, 162, 184], "ζ = 1/2*": [5, 5, 33, 33, 37, 46, 47, 47, 53, 53, 58, 63, 64, 67, 67, 68, 115, 122, 139, 139, 165, 165, 172, 172], "ζ = 3/4*": [-8, -8, 16, 35, 35, 49, 50, 50, 55, 55, 57, 58, 70, 71, 71, 85, 113, 127, 138, 138, 155, 169, 169, 182], "ζ = 1": [-23, -6, -6, 36, 36, 49, 50, 50, 55, 57, 57, 60, 72, 72, 74, 92, 112, 130, 137, 137, 147, 171, 171, 185]}}, "density_of_states": {"bin_width_cm-1": 10, "percent_of_modes": [1, 4, 9, 7, 12, 10, 11, 8, 2, 0, 1, 4, 4, 7, 3, 1, 9, 2, 3], "percent_imaginary": 2.1}, "mean_frequency_cm-1": null, "zero_point_energy_meV_per_atom": null, "vibrational_entropy_J_per_K_mol_atoms": null, "isochoric_heat_capacity_J_per_K_mol_atoms": null}, "structure": {"cell": {"a": 8.464, "c": 7.159}, "sites": [["In", "4a", 0, 0, 0.25], ["In", "4b", 0, 0.5, 0.25], ["Te", "8h", 0.1827, 0.6827, 0]], "relaxed_in": "r²SCAN+rVV10", "starting_structure": "a calculated one from the Materials Project"}, "measured": ["The measured heat capacity is 25.34 J/(K·mol of atoms), at 298 K, by adiabatic calorimetry (from the paper “The heat capacity and thermodyamic properties of InTe in the temperature range 15-600 K”).", "The measured standard entropy is 51.1 J/(K·mol of atoms), at 298 K, by adiabatic calorimetry (from the paper “The heat capacity and thermodyamic properties of InTe in the temperature range 15-600 K”).", "A measured heat capacity is at constant pressure, and so tends to lie above one at constant volume. It also includes any share of the spins and of the conduction electrons.", "A measured entropy includes any share of the spins and of the conduction electrons, and what expansion adds, which a value at a fixed volume leaves out."], "ground_state": {"method": "r²SCAN+rVV10", "program": "our DFT code", "energy_above_hull_meV_per_atom": 67, "magnetic_order": "none"}, "notes_on_the_results": {"notes": ["The imaginary modes weren't calculated again with more k-points, although too few can make one where the bands are steep.", "There are imaginary modes at 3 of the 4 wavevectors that were calculated. The lowest calculated mode is 31i cm⁻¹ at Γ. It has 55% of its kinetic energy on Te and 45% on In. In moves furthest. So the crystal, as calculated, would distort at 0 K, unless zero-point motion prevents it. Heat can make such a structure stable, which harmonic phonons can't show.", "The sums over the modes don't count as values, since they need every mode to be real. With every imaginary mode, which is 2.1% of all, taken as a real one of the same size, the sums over the zone give a mean frequency of 81 cm⁻¹, a zero-point energy of 15.1 meV per atom, and at 298 K an entropy of 54.5 and a heat capacity of 24.5 J/(K·mol of atoms). The lowest gap in the spectrum runs from 92 to 105 cm⁻¹.", "It's calculated as a metal, without LO–TO splitting, so if the real crystal has a gap, the top of each band of modes may be too low.", "The remaining notes are on the crystal's structure and ground state.", "The crystal lies 67 meV per atom above another structure of this formula, one built by analogy with a form of InSe, in space group R3m.", "The ground state's bands, in r²SCAN+rVV10, touch or overlap only slightly, and that functional can close a real gap."]}, "run_times": {"this_property": ["Our DFT code, r²SCAN+rVV10 single point (8 atoms, 360 k-points): 18 s on 4 vCPUs (AMD EPYC).", "Our DFT code, r²SCAN+rVV10 single point, 19 runs: from 20 s (8 atoms, 360 k-points) to 2.1 min (16 atoms, 180 k-points) on 16 vCPUs, summing to 16 min.", "phonopy, phonon spectrum and thermal properties from given force constants (8 atoms): 2 s on 4 vCPUs (Intel Xeon).", "phonopy, phonon density of states from given force constants (8 atoms): 2 s on 4 vCPUs (AMD EPYC).", "phonopy, phonon dispersion from given force constants (8 atoms): 1 s on 4 vCPUs (AMD EPYC).", "Together these used 4.3 vCPU-hours."]}}